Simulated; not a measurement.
{"formula": "Zr6NiSe2", "space_group": "P-62m", "property": "Bader charges", "method": {"name": "r²SCAN, with Bader's analysis of the density", "program": "our DFT code", "known_error": "In our tests on over 100 crystals, our DFT code's and VASP's mean charges of an element differed by 0.01 e in the median, and by about 0.3 e at most, in perchlorates, where our DFT code's match a calculation with all the electrons."}, "notes": ["Sites are numbered by element in the order of the structure's list, and are given only where an element's atoms differ by 0.05 e or more.", "A Bader charge is not an oxidation state: in a salt it's usually smaller, and in an alloy it also counts how the atoms share the space.", "Our own script averages the atoms' charges, and gives any maximum of the density on a bond between two like atoms of a non-metal or metalloid to those atoms.", "Electrons between the atoms, as in an electride, count as an atom's unless the density has a maximum there."], "caution": "The crystal's structure or ground state is in some doubt; see the notes after the results.", "values": {"mean_charges_e": {"Zr": 0.87, "Ni": -1.95, "Se": -1.64}, "charges_of_unlike_sites_e": {"Zr1": 0.8, "Zr2": 0.94}, "mean_basin_volumes_Å3": {"Zr": 17.8, "Ni": 20.0, "Se": 24.1}}, "structure": {"cell": {"a": 7.458, "c": 3.634}, "sites": [["Zr", "3f", 0.4151, 0, 0], ["Zr", "3g", 0.7541, 0, 0.5], ["Ni", "1a", 0, 0, 0], ["Se", "2d", "1/3", "2/3", 0.5]], "relaxed_in": "r²SCAN", "starting_structure": "a calculated one from the Alexandria database"}, "ground_state": {"method": "r²SCAN", "program": "our DFT code", "energy_above_hull_meV_per_atom": 14, "magnetic_order": "none"}, "notes_on_the_results": {"notes": ["The remaining notes are on the crystal's structure and ground state.", "The crystal lies 14 meV per atom above another structure of this formula, one built by analogy with a form of Zr₆FeSe₂, in space group Pnnm."]}, "run_times": {"this_property": ["Our DFT code, r²SCAN single point with Bader charges (9 atoms, 686 k-points): 46 s on 4 vCPUs (AMD EPYC)."]}}